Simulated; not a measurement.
{"formula": "ScRh2Ge", "space_group": "P4/mmm", "property": "optical response and colour of a metal", "method": {"name": "r²SCAN", "program": "dft", "known_error": "In our tests on 21 metals, its reflectance near 633 nm missed the measured one by 4 percentage points in the median, but by 19 to 28 in copper, TiN and AuAl₂, and in an earlier test by 38 in VN."}, "notes": ["The spectrum is that of independent particles, without local fields or spin–orbit coupling. The free electrons' damping isn't calculated, but taken as 0.1 eV. The transitions between bands are smeared by 0.1 eV, and their lifetimes, which would smooth peaks and dips, are left out.", "A reflectance is a flat surface's at normal incidence, and the colour is that of its mirror reflection in daylight. They and ε are means over polarisations. The film is free-standing and has that mean ε, and the sunlight is AM1.5G. The sphere is far smaller than the wavelength, and a value for a range is a mean over photon energy. The dip is the lowest clear local minimum from 390 to 750 nm, and its place is only rough.", "The lowest plasmon is taken as the first energy at which ε₁ rises through zero with an ε₂ under 2, or under 5 if that zero is sharp. The strongest peak of energy loss can lie far higher. Over 8 eV ε₁ often grazes zero, so the plasmon can be many eV wide, and another zero could have counted. Its energy hasn't been tested against measurement."], "caution": "The crystal's structure or ground state is in some doubt; see the notes after the results.", "structure": {"cell": {"a": 4.144, "c": 3.487}, "sites": [["Sc", "1a", 0, 0, 0], ["Rh", "2e", 0, 0.5, 0.5], ["Ge", "1c", 0.5, 0.5, 0]], "relaxed_in": "r²SCAN", "starting_structure": "a calculated one from the Alexandria database"}, "values": {"unscreened_plasma_energy_of_free_electrons_eV": 4.53, "least_unscreened_plasma_energy_over_polarisations_eV": 3.1, "polarisation_of_plasmon_and_onset": "along c", "lowest_plasmon_eV": 15.63, "interband_onset_eV": null, "reflectance_percent": {"450 nm": 53, "550 nm": 48, "633 nm": 50, "650 nm": 50}, "permittivity_at_633_nm": {"ε1": 8.4, "ε2": 20}, "dip_in_reflectance": {"wavelength_nm": 560, "reflectance_percent": 47}, "interband_ε2": {"0.5 eV": 50, "0.75 eV": 36, "1 eV": 27, "1.25 eV": 14, "1.5 eV": 14, "2 eV": 19, "3 eV": 15, "5 eV": 14}, "colour_CIELAB": {"L*": 76, "a*": 0, "b*": -4, "C*": 4}, "sunlight_absorbed_by_an_opaque_piece_percent": 46, "daylight_through_a_10_nm_film_percent": 22, "width_of_hyperbolic_range_eV": 0.0, "absorption_of_a_small_sphere_in_water_um2_per_um3": {"400 to 700 nm": 12, "700 to 1350 nm": 5.6}, "mean_interband_ε2_from_800_to_2500_nm": 27}, "ground_state": {"method": "r²SCAN", "program": "dft", "energy_above_hull_meV_per_atom": 53, "magnetic_order": "none"}, "notes_on_the_results": {"notes": ["The free electrons' plasma energy is 4.53 eV (3.1 across c and 6.5 along c). The plasmon is given for light polarised along c, where the crystal conducts best. That polarisation's ε₁ first rises through zero at 2.02 eV, but with an ε₂ of 15 that is too damped to count as a plasmon. The lowest zero that is sharp, or has little loss, is the plasmon at 15.63 eV.", "Up to 8 eV, the mean ε₂ of the transitions between bands has local peaks of 24 at 2.4 eV and 16 at 4.2 eV. For light polarised along c, the ε₂ of the transitions between bands is already over 1 at 0.3 eV, the lowest energy that is looked at, so no onset is given. A clear window, in which it stays under 1 just above the plasmon, is looked for only where the plasmon lies under 5 eV.", "At 633 nm, by axis, ε is 13 + 22i across c and −0.43 + 15i along c.", "The absorption of a small sphere of it in water has no strong, clear peak between 0.5 and 5 eV, but rises to 38 μm² per μm³ by 5 eV. The sphere's plasmon needs ε₁ near −3.5 and a small ε₂.", "From 0.75 eV to 2.01 eV, ε₁ is negative for one polarisation and positive for another, and that is the widest of several such stretches. But to count as hyperbolic it has to be larger in size than ε₂ in both, and no such range is 0.05 eV wide. Within that stretch it comes nearest at 1.41 eV, where ε is 11 + 15i across c and −11 + 15i along c.", "The remaining notes are on the crystal's structure and ground state.", "Another structure of this formula, one from Alexandria in space group I4/mmm, lies 35 meV per atom below the crystal."]}, "run_times": {"this_property": ["r²SCAN single point with independent-particle optics (4 atoms, 1,008 k-points, 252-point k-mesh for the optics, 65 bands, k·p interpolation between the k-points): 22 s on 4 vCPUs (AMD EPYC)."]}}